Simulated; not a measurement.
{"formula": "SnTe", "space_group": "Pnma", "property": "point defect", "of": {"defect": "N on Te's site"}, "method": {"name": "HSE06 supercell at one k-point, with the atoms held where r²SCAN+rVV10 left them after a search in PBEsol, and corrected for its size", "program": "VASP 6.6.1, with our DFT code for the band gap and the permittivities, and pydefect 0.10.1 for the correction", "known_error": "Only two deep acceptors' levels were checked, which were 0.06 and 0.13 eV deeper than measured."}, "notes": ["Charges from +1 to −1 were calculated, in a supercell of 48 atoms whose images lie 9.5 Å apart. There, at one mean-value k-point, away from Γ, VASP relaxed ten defect structures with PBEsol, and then, with r²SCAN+rVV10, the best at each charge that the defect held. A relaxation stops, often at its first step in the second functional, once it is predicted to gain under 4 meV more in the first or 8 meV in the second, and that gain is counted. One that runs out of steps may have up to 50 meV left. The size correction (after Kumagai and Oba) uses a static permittivity of 26 to 54 by axis.", "Only the nearest neighbours are listed, so longer bonds may be left out.", "A shallow level's depth isn't the hybrid's own, since the model takes its mass and permittivity from the study in r²SCAN."], "caution": "Some of these results are doubtful; see the notes after them.", "structure": {"cell": {"a": 12.256, "b": 4.429, "c": 4.748}, "sites": [["Sn", "4c", 0.12, 0.25, 0.0922], ["Te", "4c", 0.358, 0.25, 0.0112]], "relaxed_in": "r²SCAN+rVV10", "starting_structure": "a calculated one from the Open Quantum Materials Database"}, "values": {"host_band_gap_eV": 0.47, "stable_charges": [0, -1], "transition_levels": [{"charges": "0/-1", "above_valence_band_eV": 0.0, "below_conduction_band_eV": 0.47, "kind": "shallow acceptor"}]}, "ground_state": {"method": "r²SCAN+rVV10", "program": "our DFT code", "energy_above_hull_meV_per_atom": 13, "magnetic_order": "none"}, "notes_on_the_results": {"notes": ["VASP then ran HSE06 on two of the defect's structures and on the perfect cell, with the atoms held. Those are the states that were stable in r²SCAN or might become so, and the hybrid hasn't tested any other charge. The valence-band top is the perfect cell's highest level, moved by r²SCAN's step from its k-point to the true top, and the gap of 0.5 eV is HSE06's by our DFT code. These values leave out spin–orbit coupling, which narrows the ground state's gap by 0.08 eV.", "As the Fermi level rises through the gap, the defect's charge goes from 0 to −1. (0/−1) is shallow: no deeper state of its hole was found, and a hydrogen-like model with a calculated band mass of 0.25 free-electron masses binds it by under 0.01 eV. No positive state was found to be stable in the gap.", "Counting from the valence-band top, the study from r²SCAN+rVV10's energies, in the same gap, has (0/−1) shallow, under 0.01 eV from the valence-band top by a hydrogen-like model.", "At a charge of −1, it has 4 Sn at 2.24 Å, where Te had 5 Sn at 2.94 to 3.55 Å (of which 2 Sn are now 3.98 to 4.28 Å away), and lies 0.5 Å off the site, and one Sn atom has moved 1.8 Å towards the defect's site.", "In HSE06 some of the charge is in a band at a charge of 0, so that state is left out.", "These further numbers aren't settled. A state at a charge of 0 isn't counted, since some of the charge is in a band. If it is counted, then by HSE06's own states, at 0 and −1, (0/−1) lies 0.17 eV inside the valence band. The energy of so spread a hole depends on the cell. At its one k-point, the perfect crystal's highest filled level lies 0.37 eV below the valence-band top, and the hole gains up to 0.08 eV by exchange with itself.", "The remaining notes are on the crystal's structure and ground state.", "The crystal lies 13 meV per atom above another structure of this formula, a measured one (COD 4031692) in space group Fm-3m.", "In r²SCAN+rVV10, a gap as narrow as this crystal's is often half the real one, or less."]}, "run_times": {"this_property": ["Our DFT code, r²SCAN single point, 2 runs (8 atoms): 8 s (40 k-points) and 15 s (168 k-points) on 4 vCPUs (AMD EPYC).", "Our DFT code, r²SCAN single point with band energies (8 atoms, 100 k-points, bands at 121 k-points): 8 s on 16 vCPUs (AMD EPYC).", "Our DFT code, r²SCAN single point with band energies, 4 runs (8 atoms): from 10 s (72 k-points, bands at 4 k-points) to 14 s (100 k-points, bands at 10 k-points) on 4 vCPUs, summing to 48 s.", "Our DFT code, HSE06 single point with band energies (8 atoms, 72 k-points, bands at 8 k-points): 3.0 min on 16 vCPUs (AMD EPYC).", "Our DFT code, r²SCAN DFPT Γ-point phonons, permittivity and Born charges with their ground state (8 atoms, 168 k-points, further k-points of its own for the field's response): 1.7 min on 16 vCPUs (AMD EPYC).", "pydefect, finite-size charge corrections, 9 runs: 2 to 4 s each on 4 vCPUs, summing to 27 s.", "Its runs, timed or not, include those on the perfect crystal, and the semilocal search for the defect's structures."]}}